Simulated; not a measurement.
{"formula": "KNa2HgF6", "space_group": "R3", "property": "magnetic ground state among collinear orders", "method": {"name": "r²SCAN", "program": "dft", "known_error": "On oxides and halides that come out as metals without a U in our tests, it told rightly whether a magnet has a net moment or is an antiferromagnet in 25 of 44, and gave moments to 32 of 38 that have no magnetic order. Its competing phases and elements may have used any of our builds. Put on one zero, their energies agreed within 0.13 meV per atom in nine of ten, but about one magnetic run in fifty ended in another state."}, "notes": ["The moments are spins alone, and a site's is that within a sphere whose radius is about 0.4 of its atom's shortest bond.", "A label such as F1 counts that element's sites, in the structure's order.", "The values with spin–orbit coupling rest on a further run, with no atom moved and the spins started along c. All the others leave it out.", "Without a U, r²SCAN can turn an insulating oxide or halide with moments into a metal.", "r²SCAN can give a metal moments that are too large, or that the real one lacks, and can choose the wrong order."], "caution": "Some of these results are doubtful; see the notes after them.", "values": {"magnetic_order": "ferromagnetic", "kind_of_order_is_decided_in_this_method": false, "net_moment_μB_per_formula_unit": 1.0, "magnetisation_T": 0.074, "site_moments_μB": {"Hg": 0.28, "F1": 0.1, "F2": 0.14}, "spin_polarisation_at_fermi_level_percent": -100, "whole_band_gap_of_the_insulating_spin_eV": 4.51, "with_spin_orbit": {"sizes_of_spin_moments_μB": {"Hg": 0.28}, "net_spin_moment_μB_per_formula_unit": 0.97}, "without_it_on_the_same_k_points": {"sizes_of_spin_moments_μB": {"Hg": 0.28}, "net_spin_moment_μB_per_formula_unit": 1.0}, "list_of_orders": [{"order": "parallel spins", "energy_meV_per_magnetic_atom": 0}, {"order": "spins opposed in none of the Hg–Hg pairs at 5.88 Å and all at 6.25 Å", "energy_meV_per_magnetic_atom": 2.9}, {"order": "spins opposed in 2/3 of the Hg–Hg pairs at 5.88 Å and 1/3 at 6.25 Å", "energy_meV_per_magnetic_atom": 9.7}, {"order": "spins opposed in 2/3 of the Hg–Hg pairs at 5.88 Å and half at 6.25 Å", "energy_meV_per_magnetic_atom": 10.0}]}, "structure": {"cell": {"a": 5.88, "c": 15.746}, "sites": [["K", "3a", 0, 0, 0], ["Na", "3a", 0, 0, 0.2106], ["Na", "3a", 0, 0, 0.7248], ["Hg", "3a", 0, 0, 0.5215], ["F", "9b", 0.0042, 0.3468, 0.7907], ["F", "9b", 0.0925, 0.729, 0.2819]], "relaxed_in": "r²SCAN", "starting_structure": "a calculated one from the Alexandria database"}, "ground_state": {"method": "r²SCAN", "program": "dft", "energy_above_hull_meV_per_atom": 65}, "notes_on_the_results": {"notes": ["By their coarse meshes of k-points, the list's energies can be several meV off.", "The polarisation is averaged over about 0.1 eV, and is negative since it favours the minority spin.", "The magnetic order is undecided, since the lowest states are too close to rank with confidence. One of them has opposed spins and no net moment, and the values are for another.", "This is the lowest state found from eight collinear starts. The list's distances and energies, per Hg, are from rougher runs with fewer k-points, on the structure relaxed from parallel spins. With the full k-points, and relaxed only where that promised a gain, the best other state lies 2.9 meV per Hg higher. The list leaves out further states, from +10.2 up.", "The Hg ions lie on a symmetry axis and, by a rough count from the net moment, may have their d level partly filled. Uniform strains that split it led to no clearly lower state, but no run started from a Jahn–Teller distortion that alternates from ion to ion. So r²SCAN could have missed a gap that needs such a distortion, or an order of the orbitals or charges.", "It is a half-metal, with its gap in the majority spin."]}}